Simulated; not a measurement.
{"formula": "Ag2S", "space_group": "Ama2", "property": "relaxed structure and formation energy", "method": {"name": "r²SCAN", "program": "dft", "known_error": "On compounds other than oxides and halides in our tests, it missed measured formation enthalpies by 0.06 eV per atom and volumes by 1.6% on average. Its competing phases and elements may have used any of our builds. Put on one zero, their energies agreed within 0.13 meV per atom in nine of ten, but about one magnetic run in fifty ended in another state."}, "notes": ["The hull is built from a list of measured and predicted phases of these elements, in the same method. Most of those were relaxed by a learned potential and then loosely by DFT, which in a few left the potential's cell as it was.", "In our tests the cohesive energies of 22 transition metals missed by 0.4 eV per atom on average, and a compound carries its elements' errors in proportion.", "A label such as Ag1 counts that element's sites, in the structure's order.", "The formation energy is relative to fcc Ag and orthorhombic S₈.", "r²SCAN puts Cu's and Ag's filled d levels too high, so such a compound's gap is typically 0.6 to 1.1 eV too narrow, and can close."], "structure": {"cell": {"a": 8.101, "b": 4.136, "c": 8.054}, "sites": [["Ag", "4a", 0, 0, 0], ["Ag", "4b", 0.25, 0.2104, 0.2366], ["S", "4b", 0.25, 0.1986, 0.5398]], "relaxed_in": "r²SCAN", "before_relaxation": {"source": "a calculated one from the Alexandria database", "space_group": "Ama2", "cell": {"a": 8.354, "b": 4.212, "c": 8.017}, "sites": [["Ag", "4a", 0, 0, 0], ["Ag", "4b", 0.25, 0.2302, 0.2328], ["S", "4b", 0.25, 0.2244, 0.5403]]}}, "values": {"formation_energy_eV_per_atom": -0.085, "energy_above_hull_meV_per_atom": 40, "cohesive_energy_eV_per_atom": 2.98, "band_gap_eV": 0.92, "gap_is_direct": false, "least_direct_gap_eV": 0.97, "density_g_per_cm3": 6.1, "volume_Å3_per_atom": 22.49, "magnetic_order": "none", "dimensions_of_bonding": 3, "is_polar": true, "nearest_neighbours_Å": {"Ag–S": 2.4}, "neighbours": {"Ag1": "2 S at 2.40 Å (165° apart) and 4 Ag (2 at 2.91 and 2 at 3.17 Å)", "Ag2": "3 S (1 at 2.44, 1 at 2.57 and 1 at 2.64 Å) and 4 Ag (2 at 2.91 and 2 at 3.17 Å)", "S": "5 Ag at 2.40 to 2.64 Å [distorted SAg₅ square pyramid]"}, "lowest_mixture_of_other_formulas": [{"formula": "Ag7S4", "space_group": "Pnma", "share_of_atoms": 0.917, "formation_energy_eV_per_atom": -0.086, "structure_is_by_analogy": true}, {"formula": "Ag", "share_of_atoms": 0.083}], "energy_above_that_mixture_meV_per_atom": -6}, "measured": ["Measured on Ag2S (α): band gap 1.0 eV (approximate).", "Measured on Ag2S (P21/c): band gap 1.14 eV.", "Measured on Ag2S (P21/c): band gap 1.1 eV.", "Measured on Ag2S (P21/c): band gap 1.0 eV (300 K).", "Measured on Ag2S (monoclinic phase I (distorted anti-PbCl2 type), P21/c): band gap 0.9 eV (synchrotron IR transmission).", "Measured on Ag2S (P21/c): band gap 0.92 eV.", "Measured on Ag2S (P21/c): cohesive energy 3.03 eV per atom (heats of formation).", "Measured on Ag2S (acanthite, P21/c): density 7.22 g/cm³ (from specific gravity).", "Measured on Ag2S (α, monoclinic, P21/c): density 7.23 g/cm³.", "Measured on Ag2S (acanthite, P21/c): density 7.2 g/cm³ (printed as specific gravity).", "Measured on Ag2S (acanthite, P21/c): formation enthalpy -32.6 kJ/mol (298.15 K).", "Measured on Ag2S (α, orthorhombic, P21/c): formation enthalpy -32.6 kJ/mol, or -0.113 eV/atom (298 K).", "Measured on Ag2S (rhombic, P21/c): formation enthalpy -32 kJ/mol (298 K).", "Measured on Ag2S (P21/c): volume 18.95 Å³/atom (diffraction)."], "notes_on_the_results": {"notes": ["DFT reaches this structure both by itself and after a learned potential has taken the relaxation's first steps. No distortion of lower symmetry was looked for, except any that an order of spins or orbitals brings, so the crystal may be unstable against one.", "Through its 2 S, Ag1 shares corners with 8 Ag (Ag–S–Ag 70 to 119°). Through its 3 S, Ag2 shares corners with 12 Ag (Ag–S–Ag 70 to 129°).", "The crystal lies 40 meV per atom above another structure of this formula, one from the Materials Project in space group Cmcm. That structure has a formation energy of −0.125 eV per atom and 20.3 Å³ per atom, and is listed with 12 atoms in its primitive cell. On its own mesh of k-points, that structure's gap is 1.4 eV in r²SCAN.", "No moments survive from a start with parallel spins.", "The band gap is indirect, from a point near k = (0.42, 0, 0) to a point near k = (0, 0.05, 0). The least direct gap lies at a point near k = (0, 0.04, 0). Here k is in the reciprocal axes of the conventional cell."]}, "run_times": {"relaxation_and_ground_state": ["The learned potential PET-MAD, first guess at the structure, which DFT may not use (6 atoms): 15 s on 4 vCPUs (AMD EPYC).", "r²SCAN single point, 6 runs (6 atoms): from 14 s (81 k-points, spin-polarised) to 18 s (384 k-points) on 4 vCPUs (Intel Xeon), summing to 98 s.", "r²SCAN relaxation, 3 runs (6 atoms): from 9 s (81 k-points, 4 steps) to 19 s (144 k-points, 5 steps) on 4 vCPUs (Intel Xeon), summing to 45 s.", "r²SCAN single point with band energies, 4 runs (6 atoms, 180 k-points): from 11 s (bands at 14 k-points) to 29 s (bands at 172 k-points) on 4 vCPUs (Intel Xeon), summing to 62 s.", "Together these used 15 vCPU-minutes."]}}